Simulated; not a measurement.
{"material": "amorphous Hf₆₈Ta₂₆Zr₆ oxide", "family": "amorphous high-κ oxides", "design": {"base": "Hf", "second": "Ta", "second_percent": 26, "third": "Zr", "third_percent": 6, "fourth": null, "fourth_percent": 0, "nitrogen": 0}, "nominal_atomic_percent": {"Hf": 21.73, "O": 68.05, "Ta": 8.31, "Zr": 1.92}, "method": "One cell of this glass, which learned potentials quenched from the melt and DFT then relaxed. One cell's values scatter about the glass's. Springs kept the hot anions from pairing. So fast a quench leaves more disorder than a real glass has, and the composition may really crystallise or unmix. VASP then calculated the cells in r²SCAN+rVV10 at one k-point, without spin. A cell counts as relaxed if no force is over 0.15 eV/Å. A learned potential proposes how the ions follow a strain or a field, and directions in which it slides are pinned. That can leave one cell's modulus a fifth too high. The moduli are Voigt's averages, an upper bound. Neighbours are counted within 1.32 times the cation's usual distance to its three nearest anions, and their means are over the cations. The mean bond length averages each kind of bond's median. The formation energy is from the elements' crystals and molecules, whose runs had their own cutoff and k-meshes, with no correction. The electrons' responses are plain r²SCAN's. The spectrum is of independent electrons on a finer mesh, with the empty bands raised by HSE06's shift. Tauc's line is fitted where α is 30,000 to 200,000 per cm, and no gap is given where it ends well below the cells' lowest transitions. The index is at 633 nm, from ε∞ in a finite field, with that spectrum's dispersion.", "check_against_measurements": {"summary": "Against measurements on dense films and bulk glasses of oxides and oxynitrides, this method's mean error, and its root-mean-square error in a change, were: density 1% low and 5% (45 cases); Young's modulus 18% low and 21% (29 cases); index 1% high and 3% (34 cases); dielectric constant κ 3% low and 37% (76 cases); Tauc gap 13% low and 23% (31 cases, and 1 with no value). Over amorphous materials of all sorts, they were 1% high and 2% for 50 bond lengths, and 1% high and 13% for 53 coordination numbers. No formation energy or thermal conductivity was compared.", "properties": {"density": {"bar": "met", "least_change_taken_as_resolved": "12%"}, "Young's modulus": {"bar": "missed, with an error in a change of 21% (23% among films), against a bar of 11% and 64% for predicting no change", "least_change_taken_as_resolved": "26%"}, "refractive index": {"bar": "missed, with an error in a change of 4.1% among films, against a bar of 3.5% and 19% for predicting no change", "least_change_taken_as_resolved": "7%"}, "dielectric constant κ": {"bar": "missed, with an error in a change of 37% (45% among films), against a bar of 15% and 90% for predicting no change", "least_change_taken_as_resolved": "57%"}, "Tauc gap": {"bar": "missed, with an error in a change of 23%, against a bar of 9% and 39% for predicting no change", "least_change_taken_as_resolved": "26%"}, "mean bond length": {"bar": "missed, with an error in a change of 2.7% among films, against a bar of 2% and 22% for predicting no change", "least_change_taken_as_resolved": "4%"}, "mean coordination number": {"bar": "missed, with an error in a change of 13% (15% among films), against a bar of 10% and 69% for predicting no change", "least_change_taken_as_resolved": "17%"}}}, "atoms_in_the_cell": {"Hf": 22, "O": 68, "Ta": 8, "Zr": 2}, "density_g_per_cm3": 8.882, "youngs_modulus_gpa": 136.372, "mean_coordination": 6.406, "mean_bond_length_angstrom": 2.08, "formation_energy_ev_per_atom": -3.525, "static_dielectric_constant": 19.973, "refractive_index": 2.12, "tauc_gap_ev": 4.878, "bulk_modulus_gpa": 120.251, "shear_modulus_gpa": 52.011, "electronic_dielectric_constant": 4.349, "hse06_gap_between_levels_at_gamma_ev": 4.688, "failures": [], "structure_from_the_learned_potential": {"cubic_cell_side_angstrom": 10.777, "positions_angstrom": {"Hf": [[10.095, 0.366, 8.832], [9.992, 8.622, 0.21], [0.458, 5.306, 0.43], [10.02, 5.425, 4.995], [1.185, 0.136, 1.476], [9.28, 2.084, 0.721], [7.835, 1.798, 6.225], [3.924, 5.512, 9.795], [8.498, 7.086, 2.641], [8.243, 9.017, 7.28], [3.731, 2.511, 0.016], [6.113, 4.849, 4.617], [10.557, 2.022, 3.78], [7.873, 10.168, 3.323], [6.571, 1.965, 9.322], [2.902, 5.711, 6.302], [2.474, 10.675, 4.442], [10.581, 8.89, 4.62], [3.237, 5.275, 2.746], [10.448, 6.617, 7.952], [5.187, 0.007, 6.054], [5.017, 7.97, 7.587]], "O": [[3.157, 0.829, 6.255], [4.973, 8.845, 1.904], [5.66, 6.146, 8.446], [6.884, 3.044, 4.96], [1.779, 1.868, 4.205], [5.389, 6.54, 0.118], [1.537, 4.8, 1.966], [3.015, 10.446, 2.493], [10.031, 6.757, 1.17], [8.38, 6.907, 8.465], [9.604, 1.878, 5.502], [6.633, 3.902, 2.593], [0.208, 2.181, 9.31], [7.448, 5.141, 9.854], [8.175, 5.687, 4.116], [4.062, 9.811, 7.648], [9.237, 5.144, 6.913], [5.229, 3.581, 9.734], [4.298, 9.521, 4.65], [6.971, 8.32, 3.424], [4.362, 4.444, 1.045], [10.283, 10.769, 0.198], [6.748, 5.852, 6.249], [6.237, 0.181, 2.211], [0.864, 6.144, 6.402], [0.262, 4.897, 8.999], [9.837, 3.935, 0.592], [7.489, 3.261, 7.791], [7.433, 5.981, 1.35], [0.553, 10.563, 3.485], [8.619, 0.195, 7.406], [10.436, 3.943, 3.891], [4.435, 3.686, 3.637], [6.366, 9.076, 6.422], [5.297, 6.17, 3.357], [8.443, 1.297, 9.726], [0.314, 1.909, 1.754], [4.492, 4.349, 6.07], [4.186, 7.17, 5.932], [3.375, 7.392, 8.753], [2.564, 6.482, 0.223], [6.572, 8.571, 8.912], [9.856, 8.022, 6.535], [9.389, 9.057, 2.491], [6.08, 1.172, 7.447], [2.321, 3.894, 10.311], [3.085, 7.283, 3.144], [2.932, 1.902, 8.781], [2.404, 4.839, 4.561], [1.703, 3.316, 6.692], [1.595, 9.698, 9.104], [4.511, 1.346, 4.515], [8.837, 9.727, 5.067], [2.672, 0.81, 0.345], [1.188, 8.908, 0.916], [5.195, 0.878, 10.316], [2.895, 4.937, 8.17], [4.473, 1.827, 1.774], [10.333, 7.055, 3.88], [3.819, 9.316, 10.642], [8.708, 1.331, 2.646], [6.867, 0.552, 4.817], [1.572, 9.236, 5.429], [7.235, 2.806, 0.432], [0.776, 0.51, 7.359], [9.46, 9.199, 9.038], [7.982, 8.29, 0.453], [0.431, 7.362, 9.719]], "Ta": [[7.461, 5.18, 7.809], [4.763, 8.019, 3.518], [6.383, 4.5, 0.816], [7.001, 7.122, 10.119], [2.364, 8.259, 10.223], [1.435, 3.433, 8.543], [2.486, 0.231, 8.005], [4.508, 10.616, 1.198]], "Zr": [[5.953, 2.023, 3.246], [3.252, 2.92, 5.2]]}}, "structure_relaxed_by_dft": {"cubic_cell_side_angstrom": 10.75, "positions_angstrom": {"Hf": [[10.085, 0.339, 8.804], [9.963, 8.597, 0.21], [0.473, 5.297, 0.425], [10.022, 5.415, 4.988], [1.187, 0.124, 1.472], [9.303, 2.083, 0.663], [7.822, 1.794, 6.211], [3.926, 5.475, 9.763], [8.484, 7.062, 2.642], [8.221, 8.998, 7.237], [3.718, 2.503, 0.032], [6.109, 4.846, 4.605], [10.521, 2.018, 3.743], [7.856, 10.155, 3.304], [6.561, 1.95, 9.297], [2.906, 5.715, 6.305], [2.463, 10.666, 4.438], [10.552, 8.872, 4.602], [3.232, 5.269, 2.752], [10.408, 6.607, 7.936], [5.176, 0.014, 6.031], [5.018, 7.952, 7.569]], "O": [[3.151, 0.838, 6.251], [4.943, 8.823, 1.917], [5.645, 6.11, 8.428], [6.857, 3.039, 4.962], [1.767, 1.88, 4.196], [5.34, 6.574, 0.105], [1.543, 4.774, 1.964], [3.003, 10.437, 2.488], [10.003, 6.739, 1.171], [8.352, 6.876, 8.45], [9.586, 1.887, 5.481], [6.643, 3.891, 2.598], [0.162, 2.176, 9.377], [7.434, 5.126, 9.842], [8.157, 5.672, 4.116], [4.053, 9.782, 7.624], [9.215, 5.122, 6.891], [5.219, 3.58, 9.72], [4.265, 9.512, 4.646], [6.946, 8.3, 3.414], [4.365, 4.442, 1.048], [10.253, 10.72, 0.196], [6.729, 5.867, 6.231], [6.226, 0.185, 2.19], [0.867, 6.132, 6.401], [0.243, 4.881, 8.975], [9.798, 3.955, 0.592], [7.48, 3.244, 7.783], [7.388, 5.993, 1.34], [0.547, 10.551, 3.474], [8.628, 0.189, 7.367], [10.401, 3.942, 3.856], [4.431, 3.682, 3.637], [6.346, 9.055, 6.387], [5.277, 6.145, 3.329], [8.414, 1.26, 9.687], [0.338, 1.908, 1.726], [4.476, 4.351, 6.076], [4.21, 7.162, 5.882], [3.35, 7.358, 8.685], [2.558, 6.449, 0.213], [6.559, 8.545, 8.879], [9.812, 7.973, 6.49], [9.378, 9.032, 2.498], [6.088, 1.148, 7.436], [2.298, 3.881, 10.305], [3.065, 7.278, 3.148], [2.935, 1.916, 8.771], [2.396, 4.851, 4.569], [1.683, 3.305, 6.686], [1.558, 9.672, 9.068], [4.483, 1.341, 4.503], [8.81, 9.711, 5.057], [2.67, 0.784, 0.322], [1.198, 8.874, 0.907], [5.183, 0.874, 10.296], [2.864, 4.901, 8.163], [4.441, 1.824, 1.781], [10.317, 7.032, 3.863], [3.818, 9.276, 10.597], [8.707, 1.316, 2.617], [6.846, 0.556, 4.795], [1.553, 9.237, 5.451], [7.228, 2.782, 0.429], [0.785, 0.571, 7.35], [9.452, 9.143, 8.99], [7.963, 8.287, 0.464], [0.439, 7.325, 9.703]], "Ta": [[7.441, 5.166, 7.786], [4.754, 7.994, 3.547], [6.378, 4.47, 0.822], [6.983, 7.097, 10.114], [2.35, 8.22, 10.18], [1.414, 3.409, 8.536], [2.494, 0.234, 7.998], [4.496, 10.576, 1.187]], "Zr": [[5.932, 2.023, 3.236], [3.234, 2.921, 5.196]]}}, "run_times": ["melt and quench on the learned potential PET-MAD-S 1.6 (with VASP's single points, to correct its pressure), 6 runs (97 to 100 atoms): 3,996 to 7,739 s each on 4 vCPUs (AMD EPYC, Intel Xeon).", "r²SCAN+rVV10 relaxation in VASP, 6 runs (97 to 100 atoms): 358 to 559 s each on 16 vCPUs (AMD EPYC).", "r²SCAN response to a field in VASP, 4 runs (97 to 100 atoms): 1,640 to 1,976 s each on 16 vCPUs (AMD EPYC).", "r²SCAN+rVV10 force constants in VASP, 4 runs (97 to 100 atoms): 487 to 813 s each on 16 vCPUs (AMD EPYC, Intel Xeon).", "r²SCAN+rVV10 elastic constants in VASP, 6 runs (97 to 100 atoms): 930 to 1,490 s each on 16 vCPUs (AMD EPYC, Intel Xeon).", "HSE06 levels in VASP, 4 runs (97 to 100 atoms): 274 to 375 s each on 16 vCPUs (AMD EPYC).", "r²SCAN optical spectrum in VASP, 4 runs (97 to 100 atoms): 541 to 926 s each on 16 vCPUs (AMD EPYC, Intel Xeon)."]}